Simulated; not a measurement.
{"formula": "C16H12Cl2OS", "space_group": "P2_1", "property": "Bader charges", "method": {"name": "r²SCAN+rVV10, with Bader's analysis of the density", "program": "our DFT code", "known_error": "In our tests on over 100 crystals, our DFT code's and VASP's mean charges of an element differed by 0.01 e in the median, and by about 0.3 e at most, in perchlorates, where our DFT code's match a calculation with all the electrons."}, "notes": ["Sites are numbered by element in the order of the structure's list, and are given only where an element's atoms differ by 0.05 e or more.", "A Bader charge is not an oxidation state: in a salt it's usually smaller, and in an alloy it also counts how the atoms share the space.", "Our own script averages the atoms' charges, and gives any maximum of the density on a bond between two like atoms of a non-metal or metalloid to those atoms."], "caution": "The crystal's structure or ground state is in some doubt; see the notes after the results.", "values": {"mean_charges_e": {"C": 0.04, "H": 0.08, "O": -1.19, "S": 0.14, "Cl": -0.24}, "charges_of_unlike_sites_e": {"C1": 0.0, "C2": -0.04, "C3": -0.2, "C4": -0.17, "C5": 0.01, "C6": -0.02, "C7": -0.05, "C8": -0.04, "C9": -0.04, "C10": 0.99, "C11": 0.0, "C12": 0.01, "C13": 0.06, "C14": 0.04, "C15": 0.02, "C16": 0.05, "H1": 0.05, "H2": 0.1, "H3": 0.06, "H4": 0.08, "H5": 0.07, "H6": 0.1, "H7": 0.05, "H8": 0.06, "H9": 0.06, "H10": 0.1, "H11": 0.1, "H12": 0.08}, "mean_basin_volumes_Å3": {"C": 10.2, "H": 6.1, "O": 17.5, "S": 24.6, "Cl": 29.5}}, "structure": {"cell": {"a": 12.859, "b": 3.798, "c": 13.993, "beta": 97.34}, "sites": [["C", "2a", 0.0055, 0, 0.2979], ["C", "2a", 0.0468, 0.0316, 0.3937], ["C", "2a", 0.0648, 0.8349, 0.2337], ["C", "2a", 0.1117, 0.4099, 0.9015], ["C", "2a", 0.1461, 0.8991, 0.4296], ["C", "2a", 0.1655, 0.7065, 0.268], ["C", "2a", 0.1815, 0.9323, 0.5308], ["C", "2a", 0.2051, 0.7363, 0.3637], ["C", "2a", 0.2678, 0.7879, 0.5815], ["C", "2a", 0.2886, 0.8454, 0.6849], ["C", "2a", 0.3845, 0.5797, 0.8306], ["C", "2a", 0.39, 0.7213, 0.7392], ["C", "2a", 0.4203, 0.1439, 0.2321], ["C", "2a", 0.4303, 0.001, 0.1425], ["C", "2a", 0.4723, 0.4648, 0.8895], ["C", "2a", 0.4894, 0.7502, 0.7095], ["H", "2a", 0.0011, 0.1623, 0.4432], ["H", "2a", 0.0716, 0.6065, 0.7259], ["H", "2a", 0.1177, 0.6933, 0.8912], ["H", "2a", 0.1323, 0.0903, 0.5721], ["H", "2a", 0.1426, 0.3422, 0.9754], ["H", "2a", 0.1542, 0.2673, 0.8511], ["H", "2a", 0.2109, 0.578, 0.2178], ["H", "2a", 0.2824, 0.6322, 0.3883], ["H", "2a", 0.3217, 0.6253, 0.5475], ["H", "2a", 0.308, 0.5594, 0.8544], ["H", "2a", 0.3441, 0.1716, 0.2564], ["H", "2a", 0.4655, 0.3503, 0.9592], ["O", "2a", 0.2244, -0.0174, 0.7317], ["S", "2a", 0.0231, 0.7727, 0.1116], ["Cl", "2a", 0.3183, 0.8725, 0.0681], ["Cl", "2a", 0.493, 0.4422, 0.4]], "relaxed_in": "r²SCAN+rVV10", "starting_structure": "a measured one from the Crystallography Open Database"}, "ground_state": {"method": "r²SCAN+rVV10", "program": "our DFT code", "energy_above_hull_meV_per_atom": 204, "magnetic_order": "none"}, "notes_on_the_results": {"notes": ["The remaining notes are on the crystal's structure and ground state.", "In our tests on crystals of molecules, so narrow a gap in r²SCAN+rVV10 was typically 25 to 40% narrower than HSE06's, which may itself be too narrow."]}, "run_times": {"this_property": ["Our DFT code, r²SCAN+rVV10 single point with Bader charges (64 atoms, 60 k-points): 42 s on 16 vCPUs (AMD EPYC)."]}}